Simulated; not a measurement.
{"formula": "AgAlSnSe4", "space_group": "Imma", "property": "relaxed structure and formation energy", "method": {"name": "r²SCAN", "program": "dft", "known_error": "On compounds other than oxides and halides in our tests, it missed measured formation enthalpies by 0.06 eV per atom and volumes by 1.6% on average. Its competing phases and elements may have used any of our builds. Put on one zero, their energies agreed within 0.13 meV per atom in nine of ten, but about one magnetic run in fifty ended in another state."}, "notes": ["A learned potential took the relaxation's first steps, and DFT finished it. No distortion of lower symmetry was looked for, except any that an order of spins or orbitals brings, so the crystal may be unstable against one.", "The values with spin–orbit coupling rest on a further run, with no atom moved. All the others leave it out.", "The hull is built from a list of measured and predicted phases of these elements, in the same method. Most of those were relaxed by a learned potential and then loosely by DFT, which in a few left the potential's cell as it was.", "In our tests the cohesive energies of 22 transition metals missed by 0.4 eV per atom on average, and a compound carries its elements' errors in proportion.", "A label such as Se1 counts that element's sites, in the structure's order.", "The formation energy is relative to fcc Ag, fcc Al, grey Sn and trigonal Se.", "r²SCAN puts Cu's and Ag's filled d levels too high, so such a compound's gap is typically 0.6 to 1.1 eV too narrow, and can close."], "caution": "Some of these results are doubtful; see the notes after them.", "structure": {"cell": {"a": 7.698, "b": 7.951, "c": 11.026}, "sites": [["Ag", "4e", 0, 0.25, 0.6412], ["Al", "4c", 0.25, 0.25, 0.25], ["Sn", "4a", 0, 0, 0], ["Se", "8h", 0, 0.032, 0.2444], ["Se", "8i", 0.2415, 0.25, 0.014]], "relaxed_in": "r²SCAN", "before_relaxation": {"source": "a calculated one from the Alexandria database", "space_group": "Imma", "cell": {"a": 7.772, "b": 8.021, "c": 11.14}, "sites": [["Ag", "4e", 0, 0.25, 0.6398], ["Al", "4c", 0.25, 0.25, 0.25], ["Sn", "4a", 0, 0, 0], ["Se", "8h", 0, 0.0324, 0.245], ["Se", "8i", 0.2421, 0.25, 0.0152]]}}, "values": {"formation_energy_eV_per_atom": -0.573, "energy_above_hull_meV_per_atom": 33, "cohesive_energy_eV_per_atom": 3.41, "band_gap_eV": 0.3, "gap_is_direct": false, "least_direct_gap_eV": 0.39, "density_g_per_cm3": 5.6, "volume_Å3_per_atom": 24.1, "magnetic_order": "none", "formation_energy_with_spin_orbit_eV_per_atom": -0.57, "band_gap_with_spin_orbit_eV": 0.29, "least_direct_gap_with_spin_orbit_eV": 0.29, "dimensions_of_bonding": 3, "is_polar": false, "nearest_neighbours_Å": {"Ag–Se": 2.57, "Al–Se": 2.59, "Sn–Se": 2.71}, "neighbours": {"Ag": "4 Se (2 at 2.57 and 2 at 2.62 Å) [AgSe₄ tetrahedron, angles 99 to 121°]", "Al": "6 Se (4 at 2.59 and 2 at 2.60 Å) [AlSe₆ octahedron, angles 84 to 96°]", "Sn": "6 Se (2 at 2.71 and 4 at 2.73 Å) [SnSe₆ octahedron, angles 83 to 97°]", "Se1": "1 Ag at 2.57 Å, 2 Al at 2.59 Å and 1 Sn at 2.71 Å", "Se2": "1 Al at 2.60 Å, 1 Ag at 2.62 Å and 2 Sn at 2.73 Å"}, "shortest_distances_of_other_pairs_Å": {"Al–Al": 3.85, "Al–Sn": 3.91, "Sn–Sn": 3.98}, "lowest_mixture_of_other_formulas": [{"formula": "AgAlSe2", "space_group": "I-42d", "share_of_atoms": 0.571, "formation_energy_eV_per_atom": -0.741, "structure_is_from": "the Materials Project"}, {"formula": "SnSe2", "space_group": "P-3m1", "share_of_atoms": 0.429, "formation_energy_eV_per_atom": -0.426, "structure_is_from": "the Materials Project"}], "energy_above_that_mixture_meV_per_atom": 33}, "measured": ["Measured on AgAlSnSe4 (tetragonal): band gap 1.85 eV."], "notes_on_the_results": {"notes": ["With a gap as narrow as this crystal's, r²SCAN can put the wrong valley lowest, as it does in Ge.", "Through its 4 Se, Ag shares corners with 6 Al and 6 Sn. Through its 6 Se, Al shares edges with 2 Al and 4 Sn, and corners with 6 Ag. Through its 6 Se, Sn shares edges with 4 Al and 2 Sn, and corners with 6 Ag.", "Another structure of this formula, one from the Materials Project in space group I-4, lies 29 meV per atom below the crystal. That structure has a formation energy of −0.602 eV per atom and 27.4 Å³ per atom, and is listed with 7 atoms in its primitive cell. On its own mesh of k-points, that structure's gap is 1.6 eV in r²SCAN.", "No moments survive from a start with parallel spins.", "The band gap is indirect, from a point near k = (0.25, 0.2, 0.44) to Γ. The least direct gap lies at Γ. Here k is in the reciprocal axes of the conventional cell.", "Spin–orbit coupling changes the gap by at most a third, and on average narrows the direct gaps by under a third of the least one, so the bands are taken not to be inverted by it."]}, "run_times": {"relaxation_and_ground_state": ["The learned potential PET-MAD, first guess at the structure, which DFT may not use (14 atoms): 16 s on 4 vCPUs (AMD EPYC).", "r²SCAN single point, 6 runs (14 atoms): from 15 s (48 k-points, light settings) to 33 s (5×5×5 k-mesh) on 4 vCPUs (Intel Xeon), summing to 2.4 min.", "r²SCAN relaxation (14 atoms, 72 k-points, 5 steps): 14 s on 16 vCPUs (Intel Xeon).", "r²SCAN single point with band energies (14 atoms, 4×4×4 k-mesh, bands at 93 k-points): 12 s on 16 vCPUs (Intel Xeon).", "r²SCAN single point with band energies, 2 runs (14 atoms, 4×4×4 k-mesh): 32 s (bands at 19 k-points) and 34 s (bands at 26 k-points) on 4 vCPUs (Intel Xeon).", "r²SCAN+SOC single point with band energies, 2 runs (14 atoms, 48 k-points): 13 s (with a search for the band edges over many further k-points) and 26 s (bands at 12 k-points) on 16 vCPUs.", "Together these used 33 vCPU-minutes."]}}